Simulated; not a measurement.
{"formula": "Ca(OH)2", "space_group": "P-3m1", "property": "the electronic and static permittivities, Born charges and optical vibrations at Γ", "method": {"name": "the dielectric response, starting from the crystal as relaxed in revPBE+D3", "program": "our DFT code", "run_in": "revPBE+D3", "as_run": ["Our DFT code calculated the response to a field and the vibrations at Γ by perturbation theory in revPBE+D3, for the relaxed crystal."], "by_quantity": ["birefringence: revPBE+D3, of the electrons alone, at long wavelengths; in size", "refractive index: revPBE+D3, of the electrons alone, at long wavelengths"], "in_general": "Perturbation theory gives the electronic permittivity and, except in most magnets, the Born charges. Where it can't take the ground state's functional, another stands in. Harmonic vibrations give the ions' part. Against measurements, r²SCAN's electronic permittivity was typically 5% off (HSE06's 2%), at worst 31% high or 66% low, and the top frequency 3%. Across 120 crystals, r²SCAN's static permittivity was typically 4% off below 20, and 21% above. Our DFT code gives the electrons' response and force constants. A repeat uses VASP. Our own scripts take slopes where runs give only forces or Berry phases, impose symmetry and sum rules, find the modes, and apply Gonze and Lee's formulas."}, "notes": ["Our DFT code calculated the response to a field and the vibrations at Γ by perturbation theory in revPBE+D3, for the relaxed crystal."], "values": {"electronic_permittivity": 2.7, "static_permittivity": 9.5, "refractive_index": 1.643, "birefringence": 0.068, "lowest_optical_vibration_at_Γ_in_cm⁻¹": 251, "highest_vibration_at_Γ_without_the_longitudinal_shift_in_cm⁻¹": 3719, "highest_vibration_at_Γ_with_the_longitudinal_shift_in_cm⁻¹": 3731}, "structure": {"cell": {"a": 3.602, "c": 4.726}, "sites": [["Ca", "1a", 0, 0, 0], ["O", "2d", "1/3", "2/3", 0.242], ["H", "2d", "1/3", "2/3", 0.447]], "relaxed_in": "revPBE+D3", "starting_structure": "a measured one from the Crystallography Open Database"}, "notes_on_the_results": {"notes": ["Electronic permittivity ε∞, with the ions held: 2.77 in the plane of a and b and 2.55 along c, with a mean of 2.70. Well below the gap and above the vibrations, the mean gives a refractive index of 1.643, and the birefringence is 0.068, with the lower index for a field along c.", "Born charges in e, as means over directions: Ca +2.31, O −1.51, H +0.36.", "Static permittivity, with the ions free and the cell held: 12.0 in the plane of a and b and 4.54 along c, with a mean of 9.48. Of the 6.79 that the ions add to the mean, 5.23 comes from the vibration at 269 cm⁻¹ (kinetic energy 57% O and 39% Ca), 0.89 from that at 343 cm⁻¹ (93% H) and 0.66 from that at 334 cm⁻¹ (51% O and 46% Ca). The polar vibrations' mean frequency, weighted by what each adds and taken over inverse squares, is 281 cm⁻¹.", "Optical vibrations at Γ, without the longitudinal shift, in cm⁻¹: 251 (×2), 269* (×2), 334*, 343* (×2), 377, 715 (×2), 3697, 3719*. Those marked * are infrared-active. The lowest one's kinetic energy is 99% O, and the highest one's 94% H. With the field that a long polar wave brings, the highest frequency in any direction is 3731 cm⁻¹."]}, "run_times": {"this_calculation": ["Our DFT code, revPBE+D3 DFPT Γ-point phonons, permittivity and Born charges with their ground state (5 atoms, 240 k-points): 9 s on 4 vCPUs (AMD EPYC)."]}}